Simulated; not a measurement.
{"title": "A matched pair for the selective deposition of Mo: MoCl₅, with no inhibitor, on TaN(100) and on SiO₂", "precursor": "MoCl₅ [molybdenum pentachloride]", "co-reactant": "H₂ [hydrogen]", "series": ["Selective deposition: MoCl₅ [molybdenum pentachloride], with no inhibitor, on two surfaces. The first is each member in turn, and the second is amorphous SiO₂ with 4.1 OH per nm²", "Selective deposition: each precursor, with no inhibitor, on two surfaces. The first is bare cubic TaN(100), distorted, and the second is amorphous SiO₂ with 4.1 OH per nm²"], "method": "Plane-wave PAW DFT, on periodic slabs. Learned potentials quenched any glass and proposed the poses and paths, and r²SCAN+rVV10 refined the lowest, so it gives the structures, bond lengths and charges. The other functionals' energies are single points on those structures, with hybrids only where the slab has a gap. A lower pose or path may exist, and only a few sorts of first reaction were searched.", "known_errors": "Such calculations failed our test of whether they predict a measured selectivity. A kinetic rule, which we fixed beforehand, turned their energies into a call of growth on one surface, on the other, or with no selectivity. It was right for 22 of 50 published cases (44%), where always saying “no selectivity” is right for 25. Of the 25 selective cases it got 6 and had 3 backwards, and it called 9 of the other 25 selective. Where all the functionals agreed it was right for 19 of 38. On 24 further cases it got 11, as does that same guess. This tests the slabs, the energies and that rule together, and says nothing of any one energy's accuracy. The simpler comparisons of rates that are given here weren't tested themselves, and neither they nor the methods' agreement should be read as a forecast of whether or where a film grows. Each surface is one small, ideal patch, which is taken to stay as it is. A rate is that of the most reactive site that was found, however scarce, so a face with few such sites can seem as reactive as one with many. Steps, grain boundaries, dirt, later reactions, the precursor's decomposition in the gas and the growth of nuclei are left out, so a ratio of first steps' rates isn't a film's selectivity. This method's transition states missed our check against measurements: r²SCAN+rVV10 put 18 of 19, mostly of small molecules on silicon and metals, lower against the gas than experiments do, and was off by 0.38 eV on average (76% of their mean size, or 3.7 decades in a rate at 250 °C), and rev-vdW-DF2 by 0.30 eV (59%). A second check judged r²SCAN+rVV10's mean errors by pass marks that we fixed beforehand. Its measurements are mostly of small molecules, and its desorptions mostly of weakly bound ones, near 200 K. The 55 free-energy barriers to desorption from metals were 22% off, mostly too high, which passes, but is no better than guessing one value for all (rev-vdW-DF2 was 30% off, mostly too low, and misses). Without Au and Ag r²SCAN+rVV10's error is 32%, which would miss. The 31 on bare oxides and graphite were 18% off, which passes (rev-vdW-DF2 was 29% off, and misses). The 20 prefactors of desorption were 1.5 decades off, mostly too high, which only just passes, but is no better than guessing one value for all. The 16 free-energy barriers to a first reaction on metals were 26% off, mostly too low, which misses (rev-vdW-DF2 was 26% off, mostly too low, and misses). The 14 free-energy barriers to a layer's decomposition on metals were 51% off, mostly too high, which misses, and is no better than guessing one value for all (rev-vdW-DF2 was 50% off, and misses). The worst was four times too high, in a perfect layer that left its fragments no free site, and 3 more layers gave no value. The 10 chances that a precursor reacts at a collision were 4.2 decades off, too high in 8, which misses, and is no better than guessing one value for all (rev-vdW-DF2 was 4.0 decades off, too high in 8, and misses). About half of those references are our estimates from the dose that saturates a face, whereas the calculation is for its best site. The 12 chances that H₂ or CH₄ reacts at a collision with a metal were 1.6 decades off, too high in 12, which passes (rev-vdW-DF2 was 1.0 decades off, too high in 10, and passes). The 43 full layers' densities were 27% off, which misses. On metals the outcome was right for 42 of 43 molecules that react on heating, and 18 of 27 that leave whole, which misses. Another 5 of its slowest cases hadn't ended. No rate was checked for a precursor of Mo, Ru or Hf, on a native oxide, or for any precursor on a layer. The TaN(100) slab isn't in its lowest form. The values here count from the slab as it was prepared, unless they say otherwise. We didn't test whether a state has taken a lower form. Our TaN(100) has only three planes, which may be too few. The SiO₂ slab isn't in its lowest form. The values here count from the slab as it was prepared, unless they say otherwise.", "definitions": "Energies are electronic ones, in eV, with no zero-point term. A binding energy, a top and a reaction energy count from the surface and the molecule apart, and are negative where they lie lower. A reaction's top is its highest saddle, or what stands in for one, and its products may lie higher still. Its barrier is that top above the whole molecule's bound state, as it's given. No barrier was searched between that state and the gas or a path's start, so the desorption barrier is taken as the binding's size. A reaction's values are those of the site where its path was followed, and its product may lie lower at another. A table of the fastest reaction's rates takes each method's own fastest at each temperature. A star marks what is bound to the surface, and ·H a molecule or ligand that has taken up a hydrogen.", "rates": {"about": "Rates are by transition-state theory, from each named method's energies on r²SCAN+rVV10's structures, with a value for each temperature. The spread is the range of the methods' logarithms. rev-vdW-DF2 and optB88-vdW are close kin, so their agreement shows little. Gases are ideal, with their translation, rigid rotation, symmetry number and spin. Calculated vibrations are r²SCAN+rVV10's harmonic ones, of the whole molecule and of the surface's light atoms that it engages. A small imaginary one counts as real, and any under 50 cm⁻¹ is raised to that. Estimated vibrations come from a rule of ours, which turns a gas's rigid motions into soft vibrations and is fitted to calculated ones, so their prefactors are only typical ones. On 919 calculated states, most of them outside that fit, it misses the free energy's thermal part by 12% on average (about 13-fold in a rate at 280 °C), and by far more with bulky ligands, so it's shifted to match a like calculated state where there is one. Where H₂ meets a precursor's fragment, the estimate for a top or an added product is instead the median of the like calculated ones, which misses those by 7% on average. Every site is taken to cover 0.2 nm², to match the calculated one, to ignore its neighbours and to trap each molecule that strikes it while it's empty. Desorption follows from that by detailed balance. “At once” marks a constant over kT/h, about 10¹³ s⁻¹, where this theory fails and no spread is given. A reaction's rate is how fast an unreacted site is converted for good, if that were its only reaction. A product can fall back until its by-product leaves, or until a further step uses it up, which is assumed to take a second. Only the time that a site spends unreacted is counted, so a rate can exceed that step's. An H atom that splits off an arriving molecule on a metal is assumed not to return. The rate includes the wait for a molecule, so it can't exceed the collisions, and methods that all reach that limit may still differ on the barrier. Tunnelling, other conformers and a weakly bound molecule's free gliding are left out, so the spread isn't the whole error. These are single steps on an ideal face, and not rates of growth.", "celsius": [250, 400, 550], "pressures_Pa": {"precursor": 10, "co-reactant": 100}}, "surfaces": {"TaN(100)": {"is": "bare cubic TaN(100), distorted", "note": "Real cubic TaN has vacancies. This perfect, thin slab distorts, which lifts one top N in four and lowers the energy by about 0.17 eV for each top Ta. That pattern is this cell's, not a measured one, and an adsorbate can change it.", "work_function_eV": {"r²SCAN+rVV10": 3.34}}, "SiO₂": {"is": "amorphous SiO₂ with 4.1 OH per nm²", "note": "This is one patch of 1.5 nm² of one glass, whose sites differ from each other and from other patches'. It has strained small rings, and hollows about 5 Å deep.", "slab's_band_edges_from_the_vacuum_eV": {"r²SCAN+rVV10": {"highest_filled": -8.15, "lowest_empty": -1.93}, "HSE06-D3(BJ)": {"highest_filled": -9.09, "lowest_empty": -1.75}}}}, "precursor_on_the_clean_surfaces": {"TaN(100)": {"cell": "1.54 nm², 96 atoms before the gas, 3×3 k-points and 510 eV", "doubts": ["Some of these results are doubtful; see the notes after them."], "whole_molecule": {"held_by": "4 bonds between its Cl and the face's Ta and 1 bond between its Mo and the face's N", "shortest_distances_Å": {"its Cl to the face's Ta": 2.41, "its Mo to the face's N": 2.25}, "its_most_stretched_bond": "Mo–Cl, by 12%", "bader_charge_of_the_bound_molecule_e": -1.8, "binding_energy_eV": {"r²SCAN+rVV10": -8.25, "rev-vdW-DF2": -7.06, "optB88-vdW": -7.48, "spread": "1.19 eV (14%)"}, "vibrations": "calculated", "desorption": {"log10_prefactor_per_second_at_400_C": 19.1, "log10_rate_constant_per_second": {"r²SCAN+rVV10": [-59.0, -41.6, -30.5], "rev-vdW-DF2": [-47.5, -32.6, -23.2], "optB88-vdW": [-51.6, -35.8, -25.8], "spread": [11.5, 9.0, 7.3]}}}, "fastest_reaction_by_r²SCAN+rVV10_at_400_C": {"equation": "MoCl₅ → MoCl₄* + Cl*", "doubts": ["Some of these results are doubtful; see the notes after them."], "sort": "scission of its Mo–Cl bond", "lengths_at_its_top_Å": {"Mo–Cl, parting": 3.07}, "bader_charge_of_the_gas's_atoms_at_its_end_e": -2.02, "barrier_eV": {"r²SCAN+rVV10": 0.86, "rev-vdW-DF2": 0.47, "optB88-vdW": 0.74, "spread": "0.39 eV (45%)"}, "top_eV": {"r²SCAN+rVV10": -7.39, "rev-vdW-DF2": -6.59, "optB88-vdW": -6.74, "spread": "0.80 eV (11%)"}, "reaction_energy_eV": {"r²SCAN+rVV10": -8.53, "rev-vdW-DF2": -7.67, "optB88-vdW": -7.77, "spread": "0.86 eV (10%)"}, "vibrations": "calculated and estimated", "log10_prefactor_per_second_at_400_C": 12.7, "notes_on_the_results": {"doubts": ["A constrained structure stands in for its transition state, so its rate is rough. By r²SCAN+rVV10 at 400 °C its product mostly falls back, so its rate rests on the assumed further step, and would be higher if that is quicker."]}}, "log10_rate_of_the_fastest_reaction_per_site_per_second": {"r²SCAN+rVV10": [2.1, 1.6, 1.2], "rev-vdW-DF2": [4.1, 3.8, 3.2], "optB88-vdW": [2.3, 1.7, 1.3], "spread": [2.0, 2.2, 2.0]}, "notes_on_the_results": {"doubts": ["The face has rearranged under the bound molecule, in that 1 of its Ta–N bonds parted. The binding includes that, and no barrier to it was searched for."]}}, "SiO₂": {"cell": "1.45 nm², 101 atoms before the gas, 1×1 k-points and 540 eV", "whole_molecule": {"held_by": "1 bond between its Mo and the face's O and 1 hydrogen bond between its Cl and the face's H", "shortest_distances_Å": {"its Mo to the face's O": 2.28, "its Cl to the face's H": 2.11}, "bader_charge_of_the_bound_molecule_e": -0.04, "binding_energy_eV": {"r²SCAN+rVV10": -1.08, "rev-vdW-DF2": -0.9, "optB88-vdW": -1.18, "HSE06-D3(BJ)": -1.15, "spread": "0.28 eV (26%)"}, "vibrations": "calculated", "desorption": {"log10_prefactor_per_second_at_400_C": 17.6, "log10_rate_constant_per_second": {"r²SCAN+rVV10": [8.3, 10.4, 11.7], "rev-vdW-DF2": [10.0, 11.7, 12.8], "optB88-vdW": [7.4, 9.7, 11.1], "HSE06-D3(BJ)": [7.6, 9.9, 11.3], "spread": [2.6, 2.0, 1.7]}}}, "fastest_reaction_by_r²SCAN+rVV10_at_400_C": {"equation": "O–H* + MoCl₅ → O–MoCl₄* + HCl", "doubts": ["Some of these results are doubtful; see the notes after them."], "sort": "exchange of its Cl with the face's O–H", "lengths_at_its_top_Å": {"O–H, parting": 1.83, "H–Cl, forming": 1.31, "Mo–O, forming": 1.96}, "barrier_eV": {"r²SCAN+rVV10": 0.66, "rev-vdW-DF2": 0.6, "optB88-vdW": 0.56, "HSE06-D3(BJ)": 0.64, "spread": "0.10 eV (15%)"}, "reaction_energy_with_the_by_product_in_the_gas_eV": {"r²SCAN+rVV10": -0.2, "rev-vdW-DF2": -0.15, "optB88-vdW": -0.4, "HSE06-D3(BJ)": -0.35, "spread": "0.25 eV (125%)"}, "the_same_with_the_product_settled_to_a_lower_form_which_the_rates_do_not_use_eV": {"r²SCAN+rVV10": -0.67, "rev-vdW-DF2": -0.5, "optB88-vdW": -0.65, "HSE06-D3(BJ)": -0.72, "spread": "0.22 eV (33%)"}, "desorption_barrier_of_the_by_product_eV": {"r²SCAN+rVV10": 0.34, "rev-vdW-DF2": 0.31, "optB88-vdW": 0.4, "HSE06-D3(BJ)": 0.37, "spread": "0.09 eV (26%)"}, "vibrations": "calculated", "log10_prefactor_per_second_at_400_C": 13.3, "notes_on_the_results": {"doubts": ["Another proposed path, which might be lower, came to nothing in DFT."]}}, "log10_rate_of_the_fastest_reaction_per_site_per_second": {"r²SCAN+rVV10": [3.1, 2.3, 1.8], "rev-vdW-DF2": [2.2, 1.6, 1.2], "optB88-vdW": [4.1, 3.7, 3.1], "HSE06-D3(BJ)": [3.8, 3.0, 2.4], "spread": [1.9, 2.1, 1.9]}, "other_reactions": [{"equation": "MoCl₅ → MoCl₄* + Cl*", "no_result": "DFT followed it, but its top, its product or its rate was unsound, so its values are left out. As calculated it wasn't clearly faster than those that are given, though it might be."}]}}, "co_reactant_on_the_clean_surface": {"TaN(100)": {"cell": "1.54 nm², 96 atoms before the gas, 3×3 k-points and 510 eV", "doubts": ["Some of these results are doubtful; see the notes after them."], "whole_molecule": {"held_by": "no bond or hydrogen bond, going by distances", "shortest_distances_Å": {"its H to the face's Ta": 2.24}, "bader_charge_of_the_bound_molecule_e": 0.0, "binding_energy_eV": {"r²SCAN+rVV10": -0.19, "rev-vdW-DF2": -0.08, "optB88-vdW": -0.08, "spread": "0.11 eV (58%)"}, "vibrations": "calculated", "desorption": {"log10_rate_constant_per_second": {"r²SCAN+rVV10": ["at once", "at once", "at once"], "rev-vdW-DF2": ["at once", "at once", "at once"], "optB88-vdW": ["at once", "at once", "at once"]}}}, "fastest_reaction_by_r²SCAN+rVV10_at_400_C": {"equation": "H₂ → H* + H*, on the face's metal atoms", "doubts": ["Some of these results are doubtful; see the notes after them."], "sort": "scission of its H–H bond on the face's metal atoms", "lengths_at_its_top_Å": {"H–H, parting": 1.07}, "bader_charge_of_the_gas's_atoms_at_its_end_e": -0.92, "barrier_eV": {"r²SCAN+rVV10": 0.33, "rev-vdW-DF2": 0.38, "optB88-vdW": 0.4, "spread": "0.07 eV (21%)"}, "top_eV": {"r²SCAN+rVV10": 0.13, "rev-vdW-DF2": 0.3, "optB88-vdW": 0.32, "spread": "0.19 eV (146%)"}, "reaction_energy_eV": {"r²SCAN+rVV10": -1.17, "rev-vdW-DF2": -0.83, "optB88-vdW": -0.94, "spread": "0.34 eV (29%)"}, "vibrations": "calculated", "log10_prefactor_per_second_at_400_C": 12.2, "notes_on_the_results": {"doubts": ["By r²SCAN+rVV10 at 400 °C its H could return within a second, so its rate holds only if that H is carried off."]}}, "log10_rate_of_the_fastest_reaction_per_site_per_second": {"r²SCAN+rVV10": [2.7, 2.9, 3.1], "rev-vdW-DF2": [1.1, 1.7, 2.1], "optB88-vdW": [0.9, 1.6, 2.0], "spread": [1.8, 1.3, 1.1]}, "other_reactions": [{"equation": "H₂ → H* + H*, with one H going to the face's N", "r²SCAN+rVV10": {"top_eV": 0.4, "reaction_energy_eV": -0.54}, "notes_on_the_results": {"doubts": ["At 400 °C its product mostly falls back."]}}], "notes_on_the_results": {"doubts": ["The single point of the bound molecule has a force of 0.13 eV/Å, where the run that made its structure had 0.02. That run had no spin, and the single point has moments."]}}}, "comparison": {"about": "These are calculated steps on ideal slabs, and no forecast of whether or where a film grows, even where the methods agree. A rule that we built on such steps called 22 of 50 published cases of selective deposition rightly (44%), where always saying “no selectivity” gets 25. What follows comes from the same states as the rates above. The precursor's uptake is how often an empty site gains it for at least a second. Where the bound molecule stays that long, every collision is assumed to count, less any that a calculated saddle before that state turns back. Otherwise it's the collisions times the chance of its likeliest reaction that leaves its central atom there. It has a range where a product can fall back or carry that atom off, or where the whole molecule, if it ignored its neighbours, would fill most sites but leaves within a second, as the further step that uses that state up takes a second or no time. Where r²SCAN+rVV10 has a by-product leave within that second, its calculated exit is the further step, and gives no range.", "log10_of_the_precursor's_uptake_on_TaN(100)_over_that_on_SiO₂": {"r²SCAN+rVV10": [1.0, 1.8, 2.2], "rev-vdW-DF2": [2.0, 2.5, 2.8], "optB88-vdW": [0.0, 0.4, 1.0], "spread": [2.0, 2.1, 1.8]}, "at_400_C": "By r²SCAN+rVV10, on TaN(100) the precursor binds by 8.3 eV and stays, and is assumed to be taken up at every collision, which is an upper limit, as any barrier on its way in is left out. On TaN(100) the face has to rearrange to reach its bound state. On SiO₂ the precursor is taken up by reacting (O–H* + MoCl₅ → O–MoCl₄* + HCl), at about 10^2 s⁻¹. On SiO₂ that reaction may have an easier way than the one that is given, so the rate may be too low. Its calculated uptake is at least tenfold faster on TaN(100) by r²SCAN+rVV10 and rev-vdW-DF2, but within tenfold on the two by optB88-vdW. It's over 1 s⁻¹ on both by all 3 methods."}, "run_times": {"about": "Measured hours of all the calculations that this pair draws on, most of which other records share. A card is a GPU.", "programs": ["dft", "dft", "PET-MAD-S 1.6.0", "simple-dftd3 1.7"], "r²SCAN+rVV10": {"core_hours": 2452.06}, "rev-vdW-DF2": {"core_hours": 83.9}, "optB88-vdW": {"core_hours": 65.28}, "HSE06-D3(BJ)": {"core_hours": 6.76, "card_hours": 0.06}, "ωB97M-V": {"core_hours": 2.57}, "searches, and other runs": {"core_hours": 217.79, "card_hours": 0.06}}}